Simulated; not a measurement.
{"formula": "Sc8Co2Ag", "space_group": "Imm2", "property": "altermagnetism and spin splitting", "method": {"name": "r²SCAN", "program": "dft", "known_error": "Its classing of a given order agreed with a second analysis for all 137 antiferromagnets in our tests, so it is as sure as the calculated order and structure."}, "notes": ["In the calculated order, spins are opposed in all of the Co–Co pairs at 4.60 Å and in none at 4.82 Å. The real crystal's pattern can be another.", "The remaining notes are on the crystal's structure and ground state.", "r²SCAN puts the magnetic metals Cr, Fe and Co too low in energy beside many of their compounds, so one that has been made can seem unstable, most of all where that element is among its competing phases.", "r²SCAN can give a metal moments that are too large, or that the real one lacks, and can choose the wrong order."], "caution": "Some of these results are doubtful; see the notes after them.", "values": {"is_altermagnet": false, "largest_spin_moment_within_a_sphere_μB": 1.05, "best_other_order_less_best_altermagnet_meV_per_magnetic_atom": -1.9}, "structure": {"cell": {"a": 4.819, "b": 14.584, "c": 6.339}, "sites": [["Sc", "2a", 0, 0, 0], ["Sc", "2b", 0, 0.5, 0.2179], ["Sc", "4d", 0, 0.1629, 0.6231], ["Sc", "4d", 0, 0.2105, 0.089], ["Sc", "4d", 0, 0.3879, 0.7689], ["Co", "4d", 0, 0.3291, 0.3931], ["Ag", "2a", 0, 0, 0.4209]], "relaxed_in": "r²SCAN", "starting_structure": "a calculated one from the Alexandria database"}, "ground_state": {"method": "r²SCAN", "program": "dft", "energy_above_hull_meV_per_atom": 30, "magnetic_order": "antiferromagnetic"}, "notes_on_the_results": {"notes": ["It isn't an altermagnet, since a translation takes one spin's atoms to the other's, which makes the two spins' bands the same at every k-point. Of the orders that were searched, the best altermagnet lies within 4 meV per Co of it, which is too close to rank. That compares the best order of each sort on the structure and k-points of the search's rougher runs, and so leaves out what each gains by relaxing."]}}